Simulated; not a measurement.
{"formula": "NaPtPaSe3", "space_group": "Cmcm", "property": "relaxed structure and formation energy", "method": {"name": "r²SCAN", "program": "dft", "known_error": "On compounds of Pa to Cm in our tests, with or without rVV10, it missed over 50 measured formation enthalpies by 0.07 to 0.08 eV per atom and 147 volumes by 2.2% on average. Its competing phases and elements may have used any of our builds. Put on one zero, their energies agreed within 0.13 meV per atom in nine of ten, but about one magnetic run in fifty ended in another state."}, "notes": ["The values with spin–orbit coupling rest on a further run, with no atom moved. All the others leave it out. With Pa to Cm we haven't tested the coupling's effect on the formation energy against measurement, and it can differ much between functionals and between programs.", "The hull is built from a list of measured and predicted phases of these elements, in the same method. Most of those were relaxed by a learned potential and then loosely by DFT, which in a few left the potential's cell as it was.", "In our tests the cohesive energies of 22 transition metals missed by 0.4 eV per atom on average, and a compound carries its elements' errors in proportion.", "In our tests the cohesive energies of Th to Cm missed by up to 1 eV per atom.", "A label such as Se1 counts that element's sites, in the structure's order.", "The formation energy is relative to bcc Na, fcc Pt, tetragonal Pa and trigonal Se.", "Our list of phases has no other structure of this formula, so none was compared.", "Few compounds of Pa have been made, so a missing competing phase is likelier than usual.", "Protactinium has no stable isotope, so this crystal is radioactive.", "Its two gaps alone don't show whether spin–orbit coupling has inverted the bands.", "With spin–orbit coupling a gap in r²SCAN is usually too narrow, unless the bands are inverted, so it needn't be nearer the real one than the gap without."], "caution": "Some of these results are doubtful; see the notes after them.", "structure": {"cell": {"a": 4.001, "b": 13.998, "c": 10.263}, "sites": [["Na", "4c", 0, 0.2337, 0.25], ["Pt", "4c", 0, 0.5247, 0.25], ["Pa", "4a", 0, 0, 0], ["Se", "4c", 0, 0.9109, 0.25], ["Se", "8f", 0, 0.3615, 0.5597]], "relaxed_in": "r²SCAN", "before_relaxation": {"source": "a calculated one from the Alexandria database", "space_group": "Cmcm", "cell": {"a": 4.022, "b": 14.1, "c": 10.309}, "sites": [["Na", "4c", 0, 0.2309, 0.25], ["Pt", "4c", 0, 0.5254, 0.25], ["Pa", "4a", 0, 0, 0], ["Se", "4c", 0, 0.9119, 0.25], ["Se", "8f", 0, 0.3619, 0.5576]]}}, "values": {"formation_energy_eV_per_atom": -1.276, "energy_above_hull_meV_per_atom": 32, "cohesive_energy_eV_per_atom": 4.73, "band_gap_eV": 0.45, "gap_is_direct": false, "least_direct_gap_eV": 0.57, "density_g_per_cm3": 7.93, "volume_Å3_per_atom": 23.95, "magnetic_order": "none", "formation_energy_with_spin_orbit_eV_per_atom": -1.272, "band_gap_with_spin_orbit_eV": 0.32, "least_direct_gap_with_spin_orbit_eV": 0.45, "dimensions_of_bonding": 3, "is_polar": false, "nearest_neighbours_Å": {"Pt–Se": 2.52, "Pa–Se": 2.85, "Na–Se": 3.1}, "neighbours": {"Na": "8 Se (4 at 3.10, 2 at 3.19 and 2 at 3.65 Å) and 2 Pt at 3.54 Å", "Pt": "4 Se (2 at 2.52 and 2 at 2.56 Å) and 4 Pa at 3.27 Å [PtSe₄ tetrahedron, angles 102 to 113°]", "Pa": "6 Se at 2.85 Å and 4 Pt at 3.27 Å [PaSe₆ octahedron, angles 84 to 96°]", "Se1": "2 Pt at 2.56 Å (103° apart), 2 Pa at 2.85 Å and 2 Na at 3.19 Å", "Se2": "1 Pt at 2.52 Å, 2 Pa at 2.85 Å and 3 Na (2 at 3.10 and 1 at 3.65 Å)"}, "lowest_mixture_of_other_formulas": [{"formula": "Na3PaSe4", "space_group": "P2/c", "share_of_atoms": 0.444, "formation_energy_eV_per_atom": -1.55, "structure_is_by_analogy": true}, {"formula": "Pa2Se5", "space_group": "C2/c", "share_of_atoms": 0.296, "formation_energy_eV_per_atom": -1.499, "structure_is_from": "Alexandria"}, {"formula": "PaPt5", "space_group": "F-43m", "share_of_atoms": 0.16, "formation_energy_eV_per_atom": -0.812, "structure_is_from": "the Materials Project"}, {"formula": "PtSe2", "space_group": "P-3m1", "share_of_atoms": 0.1, "formation_energy_eV_per_atom": -0.458, "structure_is_from": "the Materials Project"}], "energy_above_that_mixture_meV_per_atom": 32}, "notes_on_the_results": {"notes": ["DFT reaches this structure both by itself and after a learned potential has taken the relaxation's first steps. No distortion of lower symmetry was looked for, except any that an order of spins or orbitals brings, so the crystal may be unstable against one.", "With a gap as narrow as this crystal's, r²SCAN can put the wrong valley lowest, as it does in Ge.", "Through its 8 Se, Na shares faces with 2 Na, edges with 4 Na, 3 Pt and 6 Pa, and corners with 4 Pt and 4 Pa. Through its 4 Se, Pt shares edges with 3 Na and 4 Pa, and corners with 4 Na and 2 Pt (Pt–Se–Pt 103°). Through its 6 Se, Pa shares edges with 6 Na, 4 Pt and 2 Pa, and corners with 4 Na and 2 Pa (Pa–Se–Pa 128°).", "No moments survive from a start with parallel spins.", "The band gap is indirect, from Γ to the zone-boundary point k = (0.5, 0.5, 0). The least direct gap lies at the zone-boundary point k = (0, 1, 0). Here k is in the reciprocal axes of the conventional cell.", "In r²SCAN, a gap as narrow as this crystal's is often half the real one, or less."]}, "run_times": {"relaxation_and_ground_state": ["The learned potential PET-MAD, first guess at the structure, which DFT may not use (12 atoms): 16 s on 4 vCPUs (AMD EPYC).", "r²SCAN single point, 6 runs (12 atoms): from 14 s (40 k-points) to 36 s (192 k-points) on 4 vCPUs (Intel Xeon), summing to 2.7 min.", "r²SCAN relaxation (12 atoms, 81 k-points, 8 steps): 17 s on 16 vCPUs (Intel Xeon).", "r²SCAN relaxation (12 atoms, 48 k-points, 5 steps): 34 s on 4 vCPUs (Intel Xeon).", "r²SCAN single point with band energies (12 atoms, 96 k-points, bands at 99 k-points): 18 s on 16 vCPUs (Intel Xeon).", "r²SCAN single point with band energies (12 atoms, 96 k-points, bands at 22 k-points): 31 s on 4 vCPUs (Intel Xeon).", "r²SCAN+SOC single point with band energies, 2 runs (12 atoms, 40 k-points): 24 s (bands at 12 k-points) and 26 s (with a search for the band edges over many further k-points) on 16 vCPUs (Intel Xeon).", "Together these used 39 vCPU-minutes."]}}